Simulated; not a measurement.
{"formula": "Nb2Co3Ir3", "space_group": "Amm2", "property": "magnetocrystalline anisotropy and orbital moments", "method": {"name": "r²SCAN with spin–orbit coupling, in the projected form, by second variation, summed by tetrahedra, without the spins' canting", "program": "dft", "known_error": "On 20 ferromagnetic metals in our tests, given their measured structures and orders, it had the measured easy direction for 16 and the anisotropy constant within a factor of two for 10, but another order can reverse its sign. r²SCAN has no unique form for spins that can tilt. On 60 random magnets with small cells, in the DFT code but with smearing, older PAW data and coarser k-meshes, the spin–orbit part in its multicollinear form, which we trust less, differed from the projected form's by a median of 21%, and had the other sign for 6."}, "notes": ["With so heavy an element, second variation can be a third off a self-consistent result.", "The anisotropy is for 0 K, and includes the dipolar energy. We haven't tested the orbital moments against measurements.", "The remaining notes are on the crystal's structure and ground state.", "r²SCAN puts the magnetic metals Cr, Fe and Co too low in energy beside many of their compounds, so one that has been made can seem unstable, most of all where that element is among its competing phases.", "r²SCAN can give a metal moments that are too large, or that the real one lacks, and can choose the wrong order."], "values": {"anisotropy_constant_MJ_per_m3": 1.45, "anisotropy_energy_meV_per_magnetic_atom": 0.33, "easy_axis": "a", "hard_axis": "b", "direction_is_clear_of_the_k_point_error": true, "orbital_moments_μB": {"spins along a": {"Nb1": -0.001, "Nb2": -0.009, "Co1": 0.055, "Co2": 0.057, "Ir1": 0.014, "Ir2": 0.004}, "spins along c": {"Nb1": -0.011, "Nb2": 0.001, "Co1": 0.066, "Co2": 0.056, "Ir1": 0.001, "Ir2": 0.005}}}, "structure": {"cell": {"a": 4.371, "b": 5.446, "c": 9.243}, "sites": [["Nb", "2a", 0, 0, 0], ["Nb", "2b", 0.5, 0, 0.3302], ["Co", "2a", 0, 0, 0.4964], ["Co", "4e", 0.5, 0.236, 0.5775], ["Ir", "2b", 0.5, 0, 0.8253], ["Ir", "4d", 0, 0.2432, 0.739]], "relaxed_in": "r²SCAN", "starting_structure": "a calculated one from the Open Quantum Materials Database"}, "ground_state": {"method": "r²SCAN", "program": "dft", "energy_above_hull_meV_per_atom": 33, "magnetic_order": "antiferromagnetic"}, "notes_on_the_results": {"notes": ["In the calculated order, spins are parallel out to 4.37 Å, and opposed in all of the Co2–Co2 pairs at 4.62 Å and in all of the Co1–Co2 pairs at 4.67 Å. An element's sites are numbered as they come in the structure. The real crystal's pattern can be another.", "Spin–orbit coupling is added to the collinear state by second variation. In r²SCAN the spin moments within atomic spheres are Nb1 ±0.06, Nb2 ±0.07, Co1 ±1.51, Co2 ±1.49, Ir1 ±0.05, Ir2 ±0.04 μB.", "The easiest direction is a. Spins along c cost 0.332 meV per magnetic atom more, and along b, the hardest, 0.701. The barrier between the first two is K = 1.45 MJ/m³, to within about 0.05 from the k-points and how they are summed.", "In meV per magnetic atom, the energy along c less that along a is made of +0.291 from spin–orbit coupling in second variation with smearing, +0.012 from removing the smearing and +0.028 from the dipolar fields between the atoms (without a sample's shape). Half the change in each element's spin–orbit energy is Nb +0.007, Co +0.009, Ir +0.255. That splits what two elements cause together equally between them, and would add up to the first part if second order were exact.", "Orbital moments are means over a site's atoms, projected on orthogonalised (Löwdin) atomic orbitals, in second variation, and positive where parallel to the atom's spin.", "The dipolar part is summed over the spin density of the run without spin–orbit coupling. It leaves out each atom's field on itself, taking an atom to be all the points that lie nearest to it.", "In its projected form, r²SCAN sees the spin density only along the direction that is being tested, so a tilt of the spins away from that direction has no exchange field. Symmetry lets the spins cant when they lie along some of these directions. The projected form leaves out the energy of that canting, which can exceed the whole anisotropy, and reverse its sign.", "The finest k-mesh has 5,832 points. The directions' energies are summed on it by tetrahedra, which have no smearing but converge more slowly with the k-mesh. The density, the spin and orbital moments and the elements' shares have a Gaussian smearing of 0.1 eV. The PAW data and the cutoff, of 627 eV, are the defaults of the DFT code."]}, "run_times": {"this_property": ["r²SCAN single point (16 atoms, 216 k-points, spin-polarised): 60 s on 8 vCPUs (Intel Xeon).", "NumPy and SciPy, dipolar sum over the spin density: 7 s on 8 vCPUs (Intel Xeon).", "r²SCAN single point with force-theorem magnetic anisotropy, continued from the converged state, 2 runs (16 atoms, 216 k-points, spin-polarised): 18 min (1,728-point k-mesh for the non-self-consistent bands) and 43 min (5,832-point k-mesh for the non-self-consistent bands) on 8 vCPUs (Intel Xeon).", "Together these used 8.2 vCPU-hours."]}}